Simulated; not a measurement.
{"formula": "YAgCr2O8", "space_group": "I-4", "property": "phonon spectrum", "method": {"name": "harmonic phonons by finite displacements in r²SCAN", "program": "The DFT code for the forces and phonopy 4.13 for the interpolation, with our own scripts for the force constants and sums", "known_error": "In our tests of r²SCAN on insulators without moments, the highest optical frequency at Γ, without any longitudinal shift, was typically 1.3% from the measured one (91 crystals) and the entropy at 298 K 1.2% (62), with nine in ten within about 6 and 4%, but one soft polar mode was 30% too low."}, "notes": ["The force constants are from frozen waves at 4 distinct wavevectors, on a superlattice that is at least 10 Å across.", "The LO–TO splitting is from Born charges and ε∞ found by perturbation theory with r²SCAN.", "The optical frequencies at Γ are without the shift of the longitudinal modes.", "The sums over the modes are given whether or not the crystal survives to each temperature, and leave out anharmonicity and thermal expansion.", "An instability between the calculated wavevectors could be missed, as could a weak one to a uniform strain.", "The Debye temperature is that of a Debye spectrum with the same mean frequency, and can lie far from the usual one, which rests on the sound waves.", "The dispersion's lines are in the reciprocal axes of the conventional cell, and run from Γ up to the wave that doubles the primitive cell. A point with * is interpolated, which is least sure for the lowest branches, and can make a real mode imaginary. At ζ = 0 the longitudinal modes have their shift for that direction.", "Wavevectors q are in the reciprocal axes of the conventional cell.", "The remaining notes are on the crystal's structure and ground state.", "The gap in r²SCAN is typically 20 to 30% too narrow, by our tests."], "values": {"has_imaginary_modes": false, "highest_frequency_cm-1": 963, "optical_frequencies_at_gamma_cm-1": [90, 90, 108, 141, 141, 155, 155, 156, 191, 192, 192, 203, 249, 249, 285, 319, 354, 355, 367, 367, 407, 423, 432, 432, 449, 835, 842, 842, 858, 858, 861, 880, 907], "highest_longitudinal_frequency_at_gamma_cm-1": 949, "frequencies_at_zone_boundary_cm-1": {"q = (0, 0, 1)": [66, 66, 79, 79, 99, 114, 114, 136, 154, 154, 177, 177, 179, 185, 227, 232, 263, 263, 358, 366, 367, 367, 380, 388, 423, 436, 436, 438, 823, 823, 862, 867, 876, 876, 906, 940], "q = (1/2, 1/2, 0)": [72, 77, 88, 109, 111, 116, 135, 138, 173, 180, 180, 187, 193, 219, 220, 231, 236, 241, 335, 341, 358, 362, 387, 396, 412, 425, 442, 447, 840, 842, 851, 860, 883, 891, 901, 921], "q = (1/2, 0, 1/2)": [77, 80, 86, 92, 105, 131, 136, 148, 155, 162, 171, 188, 195, 207, 220, 237, 244, 270, 335, 347, 367, 373, 378, 392, 414, 432, 432, 448, 833, 840, 853, 862, 869, 871, 882, 963]}, "dispersion_cm-1": {"(ζ, 0, 0)": {"ζ = 0": [0, 0, 0, 90, 90, 108, 141, 151, 155, 156, 169, 191, 192, 203, 220, 249, 269, 285, 319, 354, 355, 367, 370, 407, 423, 432, 435, 449, 835, 842, 844, 858, 861, 880, 907, 949], "ζ = 1/2*": [77, 79, 83, 103, 108, 122, 137, 146, 150, 166, 171, 191, 197, 206, 218, 235, 247, 269, 341, 343, 359, 375, 384, 395, 411, 427, 434, 449, 832, 840, 854, 863, 867, 874, 880, 962], "ζ = 1": [66, 66, 79, 79, 99, 114, 114, 136, 154, 154, 177, 177, 179, 185, 227, 232, 263, 263, 358, 366, 367, 367, 380, 388, 423, 436, 436, 438, 823, 823, 862, 867, 876, 876, 906, 940]}, "(ζ, ζ, 0)": {"ζ = 0": [0, 0, 0, 90, 90, 108, 141, 151, 155, 156, 169, 191, 192, 203, 220, 249, 269, 285, 319, 354, 355, 367, 370, 407, 423, 432, 435, 449, 835, 842, 844, 858, 861, 880, 907, 949], "ζ = 1/4*": [60, 64, 85, 91, 104, 125, 135, 148, 158, 171, 174, 180, 197, 209, 221, 243, 255, 262, 322, 339, 367, 372, 390, 394, 405, 429, 435, 450, 835, 849, 852, 866, 868, 875, 891, 946], "ζ = 1/2": [72, 77, 88, 109, 111, 116, 135, 138, 173, 180, 180, 187, 193, 219, 220, 231, 236, 241, 335, 341, 358, 362, 387, 396, 412, 425, 442, 447, 840, 842, 851, 860, 883, 891, 901, 921]}, "(0, 0, ζ)": {"ζ = 0": [0, 0, 0, 90, 90, 108, 141, 141, 155, 155, 169, 192, 192, 203, 229, 249, 249, 285, 326, 354, 358, 367, 367, 407, 423, 432, 432, 450, 842, 842, 858, 858, 861, 880, 901, 931], "ζ = 1/2*": [41, 41, 72, 87, 87, 117, 128, 128, 153, 153, 167, 185, 185, 207, 217, 256, 256, 264, 337, 367, 368, 368, 370, 394, 425, 434, 434, 445, 830, 830, 861, 870, 870, 873, 904, 936], "ζ = 1": [66, 66, 79, 79, 99, 114, 114, 136, 154, 154, 177, 177, 179, 185, 227, 232, 263, 263, 358, 366, 367, 367, 380, 388, 423, 436, 436, 438, 823, 823, 862, 867, 876, 876, 906, 940]}}, "density_of_states": {"bin_width_cm-1": 50, "percent_of_modes": [1, 10, 12, 14, 10, 4, 5, 12, 11, 0, 0, 0, 0, 0, 0, 0, 7, 12, 2, 1]}, "mean_frequency_cm-1": 382, "mean_frequency_by_element_cm-1": {"Ag": 88, "Y": 153, "Cr": 434, "O": 435}, "debye_temperature_of_the_mean_frequency_K": 734, "widest_gap_cm-1": 370, "branch_groups": [{"branches": 18, "range_cm-1": [0, 285], "kinetic_energy_percent": {"O": 50, "Cr": 17, "Ag": 17, "Y": 16}}, {"branches": 10, "range_cm-1": [319, 453], "kinetic_energy_percent": {"O": 91}}, {"branches": 7, "range_cm-1": [823, 908], "kinetic_energy_percent": {"O": 75, "Cr": 25}}, {"branches": 1, "range_cm-1": [921, 963], "kinetic_energy_percent": {"O": 69, "Cr": 31}}], "zero_point_energy_meV_per_atom": 71.1, "vibrational_free_energy_meV_per_atom": {"50 K": 71, "100 K": 69, "200 K": 58, "298 K": 40, "600 K": -50, "1000 K": -225}, "vibrational_entropy_J_per_K_mol_atoms": {"50 K": 1.7, "100 K": 5.9, "200 K": 14.3, "298 K": 21.1, "600 K": 35.6, "1000 K": 47.6}, "isochoric_heat_capacity_J_per_K_mol_atoms": {"50 K": 3.7, "100 K": 9.0, "200 K": 15.2, "298 K": 18.5, "600 K": 22.6, "1000 K": 24.0}, "isochoric_specific_heat_at_298_K_J_per_g_K": 0.518, "mean_on_site_force_constant_N_per_m": {"Ag": 55, "Y": 144, "Cr": 907, "O": 247}, "rms_displacement_along_one_axis_at_298_K_Å": {"Ag": 0.105, "Y": 0.077, "Cr": 0.075, "O": 0.098}, "rms_displacement_along_one_axis_at_0_K_Å": {"Ag": 0.044, "Y": 0.038, "Cr": 0.039, "O": 0.061}, "rms_displacement_by_axis_at_298_K_Å": {"Ag": {"c": 0.098, "perpendicular to c": 0.109}, "Y": {"c": 0.077, "perpendicular to c": 0.077}, "Cr": {"c": 0.081, "perpendicular to c": 0.072}, "O": {"c": 0.102, "perpendicular to c": 0.097}}}, "structure": {"cell": {"a": 5.024, "c": 11.407}, "sites": [["Ag", "2a", 0, 0, 0], ["Y", "2c", 0, 0.5, 0.25], ["Cr", "2b", 0, 0, 0.5], ["Cr", "2d", 0, 0.5, 0.75], ["O", "8g", 0.12, 0.2427, 0.4178], ["O", "8g", 0.1363, 0.7453, 0.8254]], "relaxed_in": "r²SCAN", "starting_structure": "a calculated one, made by putting other elements into a structure from the Materials Project or the Crystallography Open Database and relaxing it with the learned potential PET-OMat"}, "ground_state": {"method": "r²SCAN", "program": "dft", "energy_above_hull_meV_per_atom": 7, "magnetic_order": "none"}, "notes_on_the_results": {"notes": ["The zone's boundary is listed only where a wave doubles the cell. The softest mode there has 71% of its kinetic energy on Ag and 16% on O, and moves the atoms mostly perpendicular to c. Ag moves furthest."]}, "run_times": {"this_property": ["r²SCAN single point (12 atoms, 6×6×6 k-mesh): 18 s on 4 vCPUs (AMD EPYC).", "r²SCAN single point, 84 runs: from 11 s (12 atoms, 6×6×6 k-mesh) to 42 s (24 atoms, 108 k-points) on 16 vCPUs (AMD EPYC), summing to 30 min.", "r²SCAN DFPT permittivity and Born charges with their ground state (12 atoms, 128 k-points, further k-points of its own for the field's response): 23 s on 16 vCPUs (AMD EPYC).", "phonopy, phonon spectrum and thermal properties from given force constants (12 atoms): 14 s on 4 vCPUs (Intel Xeon).", "phonopy, phonon density of states from given force constants (12 atoms): 7 s on 4 vCPUs (Intel Xeon).", "phonopy, phonon dispersion from given force constants (12 atoms): 2 s on 4 vCPUs (Intel Xeon).", "Together these used 8.2 vCPU-hours."]}}